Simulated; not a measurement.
{"conductor": "NbAs (TaAs type)", "space_group": "I4_1md (109)", "shape": "a free-standing wire along [110]", "atoms_in_the_bare_cut's_repeat": "Nb7As7", "nominal_diameter_nm_at_r²SCAN's_lattice": 0.8, "series": ["The wires of NbAs (TaAs type) along [110]", "Conductors' bare wires of about 0.8 nm in diameter"], "about": "The ballistic conductance counts the channels that are open along the current, with the atoms at rest. It's the most that this perfect periodic structure could pass, with ideal contacts, and isn't a resistivity: a real line conducts far less once it's longer than a mean free path, and roughness can scatter its surface's states most.", "method": "Plane-wave PAW DFT in VASP, in r²SCAN, PBEsol, RPBE and PBEsol+SOC, at 450 eV, with the datasets As and Nb_pv, about 11 Å of vacuum and no dipole correction. The structure is r²SCAN's, and in PBEsol and RPBE it's scaled evenly to that method's own bulk volume, without being relaxed again. PBEsol+SOC adds spin–orbit coupling to PBEsol's converged potential, without further self-consistency. The self-consistent run, which gives the work function, has a Gaussian smearing of 0.06 eV, and k-points that span 60 Å or more. In its fixed potential we took the bands and their slopes at 43 k-points in r²SCAN, on a mesh that is 3 times as fine near the Fermi level. Our own script then continued each level linearly across its cell of that mesh, found the chemical potential at 300 K, and averaged the number of open channels over the electrons' energies. The bulk's values are calculated likewise, along the same direction, with our tests' finer mesh and shorter step, which may still leave them a few per cent too high. The nominal diameter and cross-section are those of a cylinder that holds the conductor's atoms at the bulk's mean volume for an atom. The excess energy is at 0 K, over as much of the bulk crystal as its atoms make. 1 fΩ m² is 10⁻¹⁵ Ω m², and one quantum is 77.5 µS.", "structure_found_by": "Of the round cuts of about this diameter through the crystal, we took the one that breaks the fewest bonds for its girth and keeps near the formula, by a count of bonds and not by DFT. It keeps r²SCAN's bulk lattice along its axis, in the shortest repeat. PBEsol relaxed all its atoms, both as cut and from a shaken start with no symmetry. The shaken one ended no lower, to within 6 meV, so r²SCAN then relaxed the other. Longer repeats and other packings weren't searched, so it needn't be the lowest form, and a real wire might reconstruct or break up. r²SCAN's relaxation has 0.1 eV of smearing, and k-points that span 40 Å or more. With those it also tried a start with parallel moments and one with mixed signs. No moment of 0.1 μB stayed that lowers the cell by 3 meV, so the final runs start with no spin. r²SCAN was also searched again with its final run's settings, from parallel and mixed moments, and the lowest settled state is taken if it's over 3 meV lower, in that method alone and with no further relaxation.", "tests": "Our sums gave free electrons' exact conductance within 1% in one, two and three dimensions, but they can miscount at a node or a small gap, usually upwards, unless the mesh there is very fine. Several metals' bulk conductances are within about 1% of those that a second code, our DFT code, gave by another method, and CoSi's and CuAl2's within 3%. A finer mesh moved most tested bulks' by at most about 1%. In six wires, of Cu, Ru, Mo, NiAl, CoSi and NbAs, a cutoff of 600 eV, 5 Å more vacuum or denser k-points in the self-consistent run moved r²SCAN's conductance by at most 1.3%, its excess energy by 0.2% and its work function by 0.09 eV (2%). Two other settings matter more. ", "lab_check": "The conductance hasn't been checked against measurements. The work functions missed our check, on 24 clean faces of ten elements, in films of 1.5 nm or more, against Derry, Kern and Worth's recommended values (as arXiv:1902.07811 quotes them). On average r²SCAN's were 0.28 eV (5.9%) off, PBEsol's 0.20 eV (4.2%) and RPBE's 0.41 eV (8.7%), mostly too low, where our mark was 5%. Their changes between faces were 38 to 43% off, against a mark of 35%, though about 89% had the right sign.", "doubts": ["Some of these results are doubtful; see the notes after them."], "results": {"r²SCAN": {"ballistic_conductance_along": {"[110]": {"in_quanta_of_2e2_over_h": 2.42, "per_area_of_the_cross_section_per_fOhm_m2": 0.371, "the_bulk's_per_fOhm_m2": 0.0521, "over_the_bulk's": 7.11, "quanta_with_the_chemical_potential_shifted_by_eV": {"-0.2": 2.88, "-0.1": 2.88, "+0.1": 2.99, "+0.2": 3.27}, "conductivity_over_the_bulk's_if_all_states_had_one_lifetime": 4.83}}, "density_of_states_at_the_chemical_potential_per_eV_and_atom_of_the_conductor": 0.445, "the_bulk's_density_of_states": 0.0445, "work_function_eV": 4.36, "excess_energy_eV_per_atom": 0.776, "excess_energy_per_nominal_surface_J_m2": 1.41, "another_state_of_the_spins": {"from": "larger starting moments", "the_cell's_energy_over_the_state_above_eV": 0.0, "moments_muB": {"least": -0.03, "most": 0.09, "sum": 0.11}}}, "PBEsol": {"lengths_scaled_by": 0.9915, "ballistic_conductance_along": {"[110]": {"in_quanta_of_2e2_over_h": 2.17, "per_area_of_the_cross_section_per_fOhm_m2": 0.338, "the_bulk's_per_fOhm_m2": 0.0565, "over_the_bulk's": 5.97, "quanta_with_the_chemical_potential_shifted_by_eV": {"-0.2": 2.66, "-0.1": 2.73, "+0.1": 2.75, "+0.2": 2.88}, "conductivity_over_the_bulk's_if_all_states_had_one_lifetime": 3.99}}, "density_of_states_at_the_chemical_potential_per_eV_and_atom_of_the_conductor": 0.384, "the_bulk's_density_of_states": 0.0483, "work_function_eV": 4.36, "excess_energy_eV_per_atom": 0.861, "excess_energy_per_nominal_surface_J_m2": 1.59}, "RPBE": {"lengths_scaled_by": 1.0074, "ballistic_conductance_along": {"[110]": {"in_quanta_of_2e2_over_h": 2.34, "per_area_of_the_cross_section_per_fOhm_m2": 0.354, "the_bulk's_per_fOhm_m2": 0.0556, "over_the_bulk's": 6.36, "quanta_with_the_chemical_potential_shifted_by_eV": {"-0.2": 2.84, "-0.1": 2.8, "+0.1": 2.96, "+0.2": 3.26}, "conductivity_over_the_bulk's_if_all_states_had_one_lifetime": 4.31}}, "density_of_states_at_the_chemical_potential_per_eV_and_atom_of_the_conductor": 0.467, "the_bulk's_density_of_states": 0.0529, "work_function_eV": 4.19, "excess_energy_eV_per_atom": 0.627, "excess_energy_per_nominal_surface_J_m2": 1.12}, "PBEsol+SOC": {"lengths_scaled_by": 0.9915, "ballistic_conductance_along": {"[110]": {"in_quanta_of_2e2_over_h": 2.16, "per_area_of_the_cross_section_per_fOhm_m2": 0.336, "the_bulk's_per_fOhm_m2": 0.0474, "over_the_bulk's": 7.09, "quanta_with_the_chemical_potential_shifted_by_eV": {"-0.2": 2.65, "-0.1": 2.72, "+0.1": 2.72, "+0.2": 2.85}, "conductivity_over_the_bulk's_if_all_states_had_one_lifetime": 5.17}}, "density_of_states_at_the_chemical_potential_per_eV_and_atom_of_the_conductor": 0.388, "the_bulk's_density_of_states": 0.0473}}, "agreement_on_the_conductance_per_area": {"[110]": {"range_across_methods_as_percent_of_their_mean": 10, "it_is": "above the bulk's in every method"}}, "inside_the_wire": {"about": "In r²SCAN. The shares of the conductance along [110] weigh each state by its projections on the atoms' spheres, which favour d orbitals.", "a_bond_joins_atoms_of_the_ideal_cut_within_A": 3.16, "percent_of_the_bulk's_bonds_lost": 29, "mean_change_in_a_bond's_length_percent": 3.3, "widest_distance_across_between_nuclei_A": 7.3, "percent_of_atoms_that_lost_a_bond": 86, "percent_of_the_conductance_on_those": 92}, "structure_in_r²SCAN": {"repeat_A": [[4.9062, 0.0, 0.0]], "currents'_directions": {"[110]": [1.0, 0.0, 0.0]}, "atoms_A": [["Nb", -0.319, 4.315, 7.601], ["As", 2.157, 4.429, 8.408], ["As", 2.082, 6.444, 4.646], ["As", 4.576, 3.32, 5.111], ["Nb", 2.14, 6.596, 7.179], ["Nb", 2.143, 2.072, 7.616], ["As", -0.324, 7.008, 7.977], ["As", -0.366, 1.769, 8.588], ["Nb", 0.705, 5.493, 10.215], ["Nb", 4.523, 6.004, 5.427], ["Nb", 2.113, 3.962, 5.729], ["Nb", 3.428, 3.497, 10.405], ["As", 3.189, 6.078, 10.886], ["As", 0.938, 3.064, 11.149]]}, "notes_on_the_results": {"doubts": ["An atom moved by 1.6 Å from the ideal cut, so this has partly rebuilt itself, and may no longer have the named faces or the crystal's packing.", "In r²SCAN two starts ended in different states of the spins. "]}, "run_times": ["r²SCAN relaxation of a bulk crystal, in VASP, 2 runs (4 atoms): 49 to 277 s each on 16 vCPUs (AMD EPYC).", "r²SCAN bands of a bulk crystal, in VASP (4 atoms): 8,225 s on 32 vCPUs (AMD EPYC).", "PBEsol relaxation of a bulk crystal, in VASP, 2 runs (4 atoms): 22 to 97 s each on 16 vCPUs (AMD EPYC, Intel Xeon).", "PBEsol bands of a bulk crystal, in VASP (4 atoms): 2,937 s on 32 vCPUs (AMD EPYC).", "RPBE relaxation of a bulk crystal, in VASP, 2 runs (4 atoms): 27 to 112 s each on 16 vCPUs (AMD EPYC, Intel Xeon).", "RPBE bands of a bulk crystal, in VASP (4 atoms): 5,113 s on 32 vCPUs (AMD EPYC).", "PBEsol bands with spin–orbit coupling of a bulk crystal, in VASP (4 atoms): 16,429 s on 32 vCPUs (AMD EPYC).", "PBEsol relaxation of a wire, in VASP, which ended unfinished, 4 runs (14 atoms): 716 to 965 s each on 32 vCPUs (AMD EPYC).", "PBEsol relaxation of a wire, in VASP, 2 runs (14 atoms): 78 to 119 s each on 32 vCPUs (AMD EPYC).", "r²SCAN relaxation of a wire, in VASP (14 atoms): 453 s on 32 vCPUs (AMD EPYC).", "r²SCAN single point of a wire, in VASP, 4 runs (14 atoms): 262 to 559 s each on 32 vCPUs (AMD EPYC, Intel Xeon).", "r²SCAN bands of a wire, in VASP (14 atoms): 942 s on 32 vCPUs (AMD EPYC).", "r²SCAN single point of a bulk crystal, in VASP (4 atoms): 190 s on 16 vCPUs (AMD EPYC).", "PBEsol bands of a wire, in VASP (14 atoms): 604 s on 32 vCPUs (Intel Xeon).", "PBEsol single point of a bulk crystal, in VASP (4 atoms): 62 s on 16 vCPUs (AMD EPYC).", "RPBE bands of a wire, in VASP (14 atoms): 352 s on 32 vCPUs (AMD EPYC).", "RPBE single point of a bulk crystal, in VASP (4 atoms): 64 s on 16 vCPUs (AMD EPYC).", "PBEsol bands with spin–orbit coupling of a wire, in VASP (14 atoms): 1,065 s on 32 vCPUs (AMD EPYC)."]}